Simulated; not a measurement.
{"formula": "FePd5As", "space_group": "P4/mmm", "property": "electric field gradients and quadrupole couplings", "method": {"name": "r²SCAN", "program": "dft", "known_error": "In our tests on 74 crystals, none a known magnet or with a U, 83 quadrupole couplings lay typically 10% from the measured ones, but small ones can be far off, and in four salts with nearly degenerate d orbitals Fe's Mössbauer splittings were mostly 1.6 to 3 times too large."}, "notes": ["The gradients are for atoms at rest. Vzz is the tensor's principal value of largest size. A coupling is the size of eQVzz/h, for the isotope's tabulated quadrupole moment Q (Stone, IAEA, INDC(NDS)-0833, 2021). A site's number counts its element's sites in the structure's order.", "The gradients are those of the magnetic state, whose order, uneven filling of the orbitals or slight distortion can give a site a gradient or an asymmetry that the structure's symmetry forbids. Where it makes a site's atoms differ, the largest is given. An NQR line leaves out the hyperfine field of that order, which would split it.", "The remaining notes are on the crystal's structure and ground state.", "r²SCAN can give a metal moments that are too large, or that the real one lacks, and can choose the wrong order."], "caution": "Some of these results are doubtful; see the notes after them.", "structure": {"cell": {"a": 3.936, "c": 6.92}, "sites": [["Fe", "1a", 0, 0, 0], ["Pd", "1c", 0.5, 0.5, 0], ["Pd", "4i", 0, 0.5, 0.2772], ["As", "1d", 0.5, 0.5, 0.5]], "relaxed_in": "r²SCAN", "starting_structure": "a calculated one from the Open Quantum Materials Database"}, "values": {"sites": {"Fe": {"Vzz_1e21_V_per_m2": 3.67, "asymmetry": 0.0}, "Pd1": {"Vzz_1e21_V_per_m2": null}, "Pd2": {"Vzz_1e21_V_per_m2": null}, "As": {"Vzz_1e21_V_per_m2": 0.45, "asymmetry": 0.0, "Vzz_axis": "along c", "isotope": "75As", "quadrupole_coupling_size_MHz": 3.37, "highest_NQR_line_MHz": 1.69}}}, "ground_state": {"method": "r²SCAN", "program": "dft", "energy_above_hull_meV_per_atom": 0, "magnetic_order": "antiferromagnetic"}, "notes_on_the_results": {"notes": ["In 10²¹ V/m², Vzz comes out as −3.24 (asymmetry 0.00) at Pd1 and +2.51 (asymmetry 0.17) at Pd2. That isn't given as a value, since it's what is left of large parts that cancel, on which our codes have disagreed.", "At As, a coarser mesh of k-points changes the gradient by 16%.", "By Löwdin's projections, As's p orbital along the axis of Vzz holds 1.18 electrons, and the two across it 1.18 each on average. These counts move charge from anions to cations, so they compare only between sites with like neighbours, and to about 0.03 electron. In our tests an imbalance of under 0.2 electron followed the gradient poorly.", "At Fe, a coarser mesh of k-points may change the gradient by up to a quarter, or by 0.04 × 10²¹ V/m² where it is small."]}, "run_times": {"this_property": ["r²SCAN single point with electric field gradients, 2 runs (14 atoms, spin-polarised): 26 s (400 k-points) and 35 s (864 k-points) on 16 vCPUs (AMD EPYC).", "r²SCAN single point (14 atoms, 400 k-points, spin-polarised): 30 s on 16 vCPUs (AMD EPYC).", "Together these used 24 vCPU-minutes."]}}